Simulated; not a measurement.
{"what": "The least recoil energy that knocks CH₃ off a surface, as in sputtering and in the ion step of plasma atomic layer etching", "surface": "α-cristobalite SiO₂(101) with 4.9 OCH₃ per nm²", "kick": "It's given to the group CH₃, led by its C, along the outward normal. All its atoms get the same velocity, whereas a real collision usually hits one. Of a recoil of the C alone, only 80% would be the motion of the group as a whole, so its threshold could be quite different.", "series": "Other records change the material, its ending, the modifier, its coverage, the kicked atoms or the angle.", "method": "Born–Oppenheimer molecular dynamics in plane-wave PAW DFT, with r²SCAN in VASP, a cutoff of 400 eV and no dipole correction. It has Γ alone, Gaussian smearing of 0.08 eV, whose free energy it follows, and the PAW files C, H, O and Si.", "search": "The kicked atoms are given one common velocity, and the rest start still, at 0 K. Velocity Verlet moves them on VASP's forces, with no thermostat and a time step that keeps each move under about 0.1 Å. As bonds stretch, the electrons are solved again from spin-polarised starts, and a lower state is taken. A trial near the threshold then goes back to about where that state became the lower. The energy that it still gains is added to the outward motion of the kicked atoms and their ligands. A trial ends once the leading atom has turned back, or has come clear, with whatever it carries, by 2.5 Å more than the covalent radii's sum and at least 4 Å, or by 0.8 Å less once it's over the whole slab and pulled by under 0.2 eV/Å. One that does neither in 1.6 ps or 700 steps, or that nears the slab's next image, counts as not leaving. One that is clear counts as leaving if it has energy to spare. That is its kinetic energy along the normal, less the binding that remains and the numerical drift of the total energy, of which a hot molecule, or one with atoms that weren't kicked, is charged only its rise's share. The binding comes from the slab and the fragment calculated apart, each neutral and as it stands. Kicks are tried until one that takes it off and one that doesn't lie within 6%. That assumes that a stronger kick never does less, which can fail where the atom runs into others or can take them with it. Where that seemed likely, a weaker kick was tried too.", "limits": "This is one site and one direction, and counts only the first flight. What leaves is taken to be neutral, and the electrons stay in their lowest state that was found. Their total spin is free to change, which a real flight may be too quick for, and would then cost more. There are no vibrations, which would spread the threshold, and no spin–orbit coupling, which would lower it for a heavy open-shell atom. It isn't the ion energy at which sputtering begins, since an ion passes on only part of its energy, and that has to be turned outwards.", "check_against_measurements": "Three thresholds in r²SCAN were checked against electron-beam damage. A threshold's largest part is the energy to free an atom, which was checked by 24 elements' cohesive energies, without zero-point or spin–orbit terms. In r²SCAN those are a mean of 0.36 eV (6%) off, and the differences between elements 0.51 eV (25%), of which 94% have the right sign. The three thresholds meet the marks that were set beforehand, and those differences miss theirs, of 20%. Neither check has a surface of this sort, so it's unchecked.", "slab": "C₈H₃₂O₆₄Si₃₂, over 163 Å². The slab was cut from the bulk crystal, with two sheets of tetrahedra. Its lowest layers are held at the bulk's places, and their cut bonds are capped with H. Its top was annealed with the learned potential PET-MAD-S 1.6, and r²SCAN+rVV10 then chose among several forms. Its lattice is r²SCAN+rVV10's, from our DFT code. Its free atoms were relaxed in r²SCAN in VASP, to a largest force of 0.03 eV/Å.", "threshold_in_r²SCAN": {"eV": 6.03, "between_eV": [5.864, 6.186], "found": "as the middle of those two kicks, to within 2.7%", "the_C_leaves_just_above_it_as": "CH₃", "ratio_to_the_frozen_removal_energy": 1.34}, "the_kicked_atoms": {"about": "In r²SCAN, before the kick. Bonds are judged by distance, up to 1.25 times the covalent radii's sum, but none is counted between a compound's cations, and only one for an H on a non-metal. Bader's charges scatter by about 0.1 e between like atoms.", "kicked_mass_Da": 15.0, "depth_of_the_C_under_the_highest_atom_Å": 1.02, "bonds_to_the_rest_Å": {"C–O": [1.43]}, "bonds_within_the_group_Å": {"C–H": [1.09, 1.09, 1.09]}, "Bader_charges_e": {"the_kicked_C": 0.38, "the_whole_group": 0.6, "mean_of_the_atoms_that_hold_it": {"O": -1.39}}, "the_slab's_gap_on_these_k_points_eV": 6.32}, "frozen_removal_energy": {"about": "The energy to take the kicked atoms far away with every atom frozen, theirs and the slab's, as single points on the r²SCAN structure. The slab and the free atoms are each neutral, and each the lowest that a few starting spins led to. The other methods start from r²SCAN's electronic states, and only rVV10 has long-range dispersion. Nothing relaxes, so it's more than a desorption energy.", "eV": {"r²SCAN": 4.51, "r²SCAN+rVV10": 4.63, "PBEsol": 5.14, "RPBE": 4.36, "HSE06": 4.65}, "the_methods": "agree that it costs energy", "spread_eV": 0.78, "spread_%_of_r²SCAN's": 17.4, "moments_in_r²SCAN_μB": {"free CH₃": 1, "the slab that is left": 1.0}}, "trials_in_r²SCAN": [{"kick_eV": 4.984, "outcome": "the C turned back", "after_fs": 46, "steps_calculated": 34, "highest_rise_of_the_group's_centre_Å": 1.51, "drift_of_the_total_energy_%_of_the_kick": 2.2}, {"kick_eV": 5.864, "outcome": "the C turned back", "after_fs": 55, "steps_calculated": 42, "highest_rise_of_the_group's_centre_Å": 1.86, "drift_of_the_total_energy_%_of_the_kick": 2.4}, {"kick_eV": 6.186, "outcome": "CH₃ leaves", "after_fs": 220, "steps_calculated": 161, "highest_rise_of_the_group's_centre_Å": 4.34, "kinetic_energy_along_the_normal_eV": 0.15, "binding_that_remains_eV": 0.01, "spare_eV": 0.09, "gained_by_changes_of_spin_state_eV": 0.04, "drift_of_the_total_energy_%_of_the_kick": 2.9}, {"kick_eV": 6.608, "outcome": "CH₃ leaves", "after_fs": 70, "steps_calculated": 61, "highest_rise_of_the_group's_centre_Å": 3.31, "kinetic_energy_along_the_normal_eV": 0.93, "binding_that_remains_eV": 0.02, "spare_eV": 0.78, "gained_by_changes_of_spin_state_eV": 0.03, "drift_of_the_total_energy_%_of_the_kick": 2.0}], "the_slowest_flight_that_left": {"about": "In r²SCAN, after the kick of 6.186 eV. The rise, the kinetic energy and the pull are along the normal, for the centre of mass of the kicked atoms with any ligands that hung on them, less any that have broken away. Their moment is that within the PAW spheres, which hold only part of it.", "columns": ["fs", "rise_Å", "kinetic_energy_eV", "the_cell's_potential_energy_eV", "pull_back_eV_per_Å", "moment_μB"], "rows": [[6.09, 0.52, 4.82, 1.21, 4.03, 0.0], [13.88, 1.05, 2.71, 2.59, 3.58, 0.0], [23.36, 1.52, 1.27, 3.79, 2.66, 0.0], [38.75, 2.01, 0.48, 4.6, 1.09, 0.26], [65.75, 2.5, 0.15, 4.92, 0.31, 0.4], [109.25, 3.01, 0.08, 4.79, 0.04, 0.43], [157.25, 3.51, 0.1, 4.86, -0.14, 0.46], [196.25, 4.01, 0.15, 4.91, -0.02, 0.45]], "hardest_pull_eV_per_Å": 4.14, "at_a_rise_of_Å": 0.6, "as_CH₃_comes_clear": {"angle_from_the_normal_deg": 63, "kinetic_energy_of_its_sideways_motion_eV": 0.56, "kinetic_energy_of_its_rotation_and_vibration_eV": 0.07, "kinetic_energy_of_the_slab_eV": 0.6, "largest_move_of_an_atom_of_the_slab_Å": 0.54}}, "tests_of_the_method": {"The frozen removal energy in r²SCAN on a shifted 2×2 mesh": {"eV": 4.51, "difference_eV": 0.0, "difference_%": 0.0}}, "structure": {"about": "In Å, with atoms counted from 0.", "cell": [[12.857, 0.0, 0.0], [-2.052, 12.692, 0.0], [0.0, 0.0, 24.1]], "symbols": ["O", "O", "O", "O", "Si", "Si", "Si", "Si", "O", "O", "O", "O", "Si", "Si", "Si", "Si", "O", "O", "O", "O", "O", "O", "O", "O", "Si", "Si", "Si", "Si", "O", "O", "O", "O", "Si", "Si", "Si", "Si", "O", "O", "O", "O", "O", "O", "O", "O", "O", "O", "O", "O", "O", "O", "O", "O", "Si", "Si", "Si", "Si", "O", "O", "O", "O", "Si", "Si", "Si", "Si", "O", "O", "O", "O", "O", "O", "O", "O", "Si", "Si", "Si", "Si", "O", "O", "O", "O", "Si", "Si", "Si", "Si", "O", "O", "O", "O", "H", "H", "H", "H", "H", "H", "H", "H", "O", "O", "O", "O", "C", "C", "C", "C", "H", "H", "H", "H", "H", "H", "H", "H", "H", "H", "H", "H", "O", "O", "O", "O", "C", "C", "C", "C", "H", "H", "H", "H", "H", "H", "H", "H", "H", "H", "H", "H"], "positions": [[7.535, 10.621, 3.332], [5.86, 1.102, 3.332], [11.262, 7.448, 3.332], [2.133, 4.275, 3.332], [8.264, 12.061, 3.355], [6.589, 2.542, 3.355], [-0.866, 8.888, 3.355], [2.862, 5.715, 3.355], [9.266, 0.518, 3.774], [5.539, 3.691, 3.774], [10.942, 10.037, 3.774], [1.812, 6.864, 3.774], [3.929, 9.813, 3.843], [2.254, 0.294, 3.843], [7.656, 6.64, 3.843], [11.383, 3.467, 3.843], [5.402, 9.162, 3.898], [1.675, 12.335, 3.898], [9.129, 5.989, 3.898], [0.0, 2.816, 3.898], [4.058, 11.358, 4.29], [2.383, 1.84, 4.29], [7.785, 8.186, 4.29], [11.512, 5.013, 4.29], [6.907, 9.536, 4.345], [5.232, 0.017, 4.345], [10.634, 6.363, 4.345], [1.505, 3.19, 4.345], [9.48, 12.096, 4.414], [7.806, 2.577, 4.414], [0.351, 8.923, 4.414], [4.078, 5.75, 4.414], [9.104, 1.718, 4.85], [5.376, 4.891, 4.85], [10.779, 11.237, 4.85], [1.649, 8.064, 4.85], [2.95, 9.02, 4.856], [-0.778, 12.193, 4.856], [6.677, 5.847, 4.856], [10.404, 2.674, 4.856], [6.92, 10.142, 5.845], [5.245, 0.624, 5.845], [10.648, 6.97, 5.845], [1.518, 3.796, 5.845], [8.926, 1.131, 6.342], [5.196, 4.304, 6.341], [10.599, 10.65, 6.342], [1.471, 7.477, 6.342], [5.57, 8.508, 7.377], [1.842, 11.681, 7.375], [9.297, 5.335, 7.374], [0.168, 2.163, 7.377], [6.359, 9.916, 7.343], [4.684, 0.397, 7.343], [10.087, 6.743, 7.343], [0.957, 3.57, 7.343], [5.356, 11.11, 7.747], [3.68, 1.59, 7.746], [9.083, 7.937, 7.746], [-0.046, 4.764, 7.747], [9.512, 1.3, 7.843], [5.784, 4.471, 7.841], [-1.67, 10.818, 7.842], [2.057, 7.645, 7.842], [10.972, 0.628, 7.974], [7.244, 3.799, 7.967], [-0.21, 10.146, 7.97], [3.518, 6.973, 7.973], [2.203, 9.205, 8.237], [-1.525, 12.377, 8.237], [5.929, 6.031, 8.236], [9.657, 2.859, 8.237], [5.034, 7.367, 8.381], [1.306, 10.541, 8.38], [8.76, 4.195, 8.378], [12.489, 1.022, 8.382], [7.57, 9.943, 8.413], [5.894, 0.424, 8.413], [11.296, 6.769, 8.413], [2.168, 3.597, 8.413], [5.153, 12.285, 8.846], [3.479, 2.765, 8.846], [8.881, 9.111, 8.846], [-0.249, 5.938, 8.846], [8.503, 0.563, 8.861], [4.777, 3.734, 8.861], [10.179, 10.08, 8.861], [1.049, 6.909, 8.861], [8.755, 12.333, 2.0], [7.08, 2.814, 2.0], [-0.375, 9.16, 2.0], [3.353, 5.987, 2.0], [3.405, 9.703, 2.474], [1.73, 0.184, 2.474], [7.132, 6.53, 2.474], [10.859, 3.357, 2.474], [5.142, 7.938, 9.894], [1.412, 11.113, 9.892], [8.864, 4.768, 9.89], [-0.259, 1.592, 9.894], [5.432, 7.144, 11.044], [1.698, 10.319, 11.044], [9.142, 3.973, 11.043], [0.03, 0.797, 11.045], [2.656, 9.806, 10.927], [0.992, 0.291, 10.928], [6.393, 6.634, 10.926], [10.102, 3.462, 10.933], [5.487, 7.815, 11.903], [1.754, 10.991, 11.902], [9.19, 4.645, 11.902], [0.08, 1.468, 11.905], [12.1, 0.054, 11.215], [8.35, 3.234, 11.211], [0.906, 9.582, 11.218], [4.644, 6.403, 11.218], [4.897, 11.734, 10.342], [3.222, 2.214, 10.342], [8.625, 8.56, 10.342], [-0.504, 5.387, 10.342], [5.879, 11.084, 11.156], [4.204, 1.565, 11.156], [9.607, 7.911, 11.156], [0.479, 4.739, 11.156], [6.066, 10.07, 10.795], [4.392, 0.551, 10.795], [9.795, 6.898, 10.796], [0.668, 3.726, 10.795], [6.82, 11.644, 11.159], [5.145, 2.126, 11.16], [10.548, 8.472, 11.16], [1.42, 5.301, 11.159], [5.484, 11.043, 12.173], [3.809, 1.524, 12.173], [9.212, 7.871, 12.174], [0.085, 4.699, 12.173]], "held_atoms": [0, 1, 2, 3, 4, 5, 6, 7, 8, 9, 10, 11, 12, 13, 14, 15, 16, 17, 18, 19, 20, 21, 22, 23, 24, 25, 26, 27, 28, 29, 30, 31, 88, 89, 90, 91, 92, 93, 94, 95], "kicked_atoms": [120, 124, 128, 132], "direction_of_the_kick": [0, 0, 1], "moves_of_over_0.2_Å_by_the_end_of_the_trial_at_6.186_eV": {"O 51": [0.37, -0.11, 0.03], "O 64": [0.15, 0.03, -0.18], "O 77": [0.08, 0.2, -0.13], "Si 80": [0.04, 0.09, -0.23], "O 85": [0.02, -0.2, -0.04], "C 100": [0.01, 0.2, 0.06], "C 101": [-0.16, -0.08, -0.11], "C 103": [-0.19, 0.08, 0.01], "H 105": [-0.25, -0.04, 0.15], "H 106": [0.03, 0.24, 0.11], "H 107": [-0.13, 0.1, 0.23], "H 108": [-0.02, 0.31, -0.03], "H 109": [-0.5, -0.19, -0.07], "H 110": [-0.21, 0.21, -0.03], "H 111": [-0.16, 0.17, -0.07], "H 112": [-0.28, 0.2, 0.02], "H 113": [-0.15, 0.15, 0.04], "H 114": [-0.06, -0.19, -0.41], "H 115": [0.04, 0.2, 0.17], "O 116": [-0.39, -0.05, -0.33], "C 120": [-3.83, 4.4, 4.4], "H 124": [-3.09, 5.39, 4.18], "H 125": [0.17, 0.19, 0.15], "H 126": [0.26, 0.09, 0.08], "H 128": [-5.28, 4.78, 4.35], "H 129": [-0.16, 0.31, 0.17], "H 130": [0.03, 0.17, 0.14], "H 131": [-0.03, 0.01, 0.31], "H 132": [-3.84, 3.52, 3.79]}}, "run_times": ["r²SCAN relaxation in VASP (136 atoms): 766 s on 32 vCPUs (AMD EPYC).", "single point in VASP (r²SCAN), 6 runs (132 to 136 atoms): 111 to 677 s each on 32 vCPUs (AMD EPYC, Intel Xeon).", "single points of a free atom or molecule in VASP, in several spin states (r²SCAN), 3 runs (4 atoms): 31 to 55 s each on 16 vCPUs (AMD EPYC, Intel Xeon).", "a leg of a r²SCAN trajectory in VASP, 8 runs (136 atoms): 819 to 4,743 s each on 32 vCPUs (AMD EPYC, Intel Xeon).", "single points in VASP (r²SCAN, r²SCAN+rVV10, PBEsol, RPBE), 2 runs (132 to 136 atoms): 167 to 284 s each on 32 vCPUs (AMD EPYC).", "single points of a free atom or molecule in VASP, in several spin states (r²SCAN, r²SCAN+rVV10, PBEsol, RPBE) (4 atoms): 77 s on 16 vCPUs (AMD EPYC).", "r²SCAN single point in VASP, with Bader's charges by critic2 (136 atoms): 131 s on 32 vCPUs (AMD EPYC).", "single points in VASP (r²SCAN, HSE06), 2 runs (132 to 136 atoms): 423 to 871 s each on 32 vCPUs (AMD EPYC).", "single points of a free atom or molecule in VASP, in several spin states (r²SCAN, HSE06) (4 atoms): 50 s on 16 vCPUs (AMD EPYC)."]}